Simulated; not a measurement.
{"formula": "YZrRh2", "space_group": "P4/mmm", "property": "Bader charges", "method": {"name": "r²SCAN, with Bader's analysis of the density", "program": "our DFT code", "known_error": "In our tests on over 100 crystals, our DFT code's and VASP's mean charges of an element differed by 0.01 e in the median, and by about 0.3 e at most, in perchlorates, where our DFT code's match a calculation with all the electrons."}, "notes": ["A Bader charge is not an oxidation state: in a salt it's usually smaller, and in an alloy it also counts how the atoms share the space.", "Our own script averages the atoms' charges, and gives any maximum of the density on a bond between two like atoms of a non-metal or metalloid to those atoms.", "Electrons between the atoms, as in an electride, count as an atom's unless the density has a maximum there."], "caution": "The crystal's structure or ground state is in some doubt; see the notes after the results.", "structure": {"cell": {"a": 4.789, "c": 3.265}, "sites": [["Y", "1a", 0, 0, 0], ["Zr", "1c", 0.5, 0.5, 0], ["Rh", "2e", 0, 0.5, 0.5]], "relaxed_in": "r²SCAN", "starting_structure": "a calculated one from the Alexandria database"}, "values": {"mean_charges_e": {"Y": 1.61, "Zr": 1.56, "Rh": -1.59}, "mean_basin_volumes_Å3": {"Y": 13.7, "Zr": 14.4, "Rh": 23.4}}, "ground_state": {"method": "r²SCAN", "program": "our DFT code", "energy_above_hull_meV_per_atom": 67, "magnetic_order": "none"}, "notes_on_the_results": {"notes": ["The remaining notes are on the crystal's structure and ground state.", "Another structure of this formula, one from Alexandria in space group P4/mmm too but with its atoms arranged differently, lies 50 meV per atom below the crystal."]}, "run_times": {"this_property": ["Our DFT code, r²SCAN single point with Bader charges (4 atoms, 2,816 k-points): 24 s on 4 vCPUs (Intel Xeon)."]}}